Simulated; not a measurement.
{"formula": "Hf3Co2Ir", "space_group": "P4/mmm", "property": "electric field gradients and quadrupole couplings", "method": {"name": "r²SCAN", "program": "dft", "known_error": "These runs use the DFT code's usual PAW data, as the ground state did."}, "notes": ["The gradients are for atoms at rest. Vzz is the tensor's principal value of largest size. A coupling is the size of eQVzz/h, for the isotope's tabulated quadrupole moment Q (Stone, IAEA, INDC(NDS)-0833, 2021). A site's number counts its element's sites in the structure's order.", "Spin–orbit coupling is left out, which can move the gradients at and beside Hf and Ir. In our tests it moved some heavy elements' by next to nothing, and Bi's in Bi₂Se₃ by over half.", "The gradients are those of the magnetic state, whose order, uneven filling of the orbitals or slight distortion can give a site a gradient or an asymmetry that the structure's symmetry forbids. Where it makes a site's atoms differ, the largest is given. An NQR line leaves out the hyperfine field of that order, which would split it.", "The remaining notes are on the crystal's structure and ground state.", "r²SCAN puts the magnetic metals Cr, Fe and Co too low in energy beside many of their compounds, so one that has been made can seem unstable, most of all where that element is among its competing phases.", "r²SCAN can give a metal moments that are too large, or that the real one lacks, and can choose the wrong order."], "caution": "Some of these results are doubtful; see the notes after them.", "values": {"sites": {"Hf1": {"Vzz_1e21_V_per_m2": -1.7, "asymmetry": 0.0, "isotope": "177Hf", "quadrupole_coupling_size_MHz": 139, "highest_NQR_line_MHz": 29.7}, "Hf2": {"Vzz_1e21_V_per_m2": 1.95, "asymmetry": 0.0, "isotope": "177Hf", "quadrupole_coupling_size_MHz": 159, "highest_NQR_line_MHz": 34.0}, "Co": {"Vzz_1e21_V_per_m2": 0.97, "asymmetry": 0.0, "isotope": "59Co", "quadrupole_coupling_size_MHz": 9.83, "highest_NQR_line_MHz": 2.11}, "Ir": {"Vzz_1e21_V_per_m2": -15.2, "asymmetry": 0.0, "Vzz_axis": "along c", "isotope": "191Ir", "quadrupole_coupling_size_MHz": 300, "highest_NQR_line_MHz": 150}}}, "structure": {"cell": {"a": 3.217, "c": 9.553}, "sites": [["Hf", "1a", 0, 0, 0], ["Hf", "2g", 0, 0, 0.3272], ["Co", "2h", 0.5, 0.5, 0.1666], ["Ir", "1d", 0.5, 0.5, 0.5]], "relaxed_in": "r²SCAN", "starting_structure": "a calculated one from the Alexandria database"}, "ground_state": {"method": "r²SCAN", "program": "dft", "energy_above_hull_meV_per_atom": 22, "magnetic_order": "ferromagnetic"}, "notes_on_the_results": {"notes": ["By Löwdin's projections in the DFT code, Ir's d orbitals hold 7.99 electrons, and dxy + dx²−y² − (dxz + dyz)/2 − dz² is +0.07, with z along the axis of Vzz. These counts move charge from anions to cations, so they compare only between sites with like neighbours, and to about 0.03 electron. A positive imbalance makes Vzz more positive, but uneven p orbitals, which aren't counted, often outweigh it.", "The gradient at Ir is less sure than the known error says.", "At Hf1, Hf2 and Co, a coarser mesh of k-points may change the gradient by up to a quarter, or by 0.04 × 10²¹ V/m² where it is small."]}, "run_times": {"this_property": ["r²SCAN single point with electric field gradients (6 atoms, 3,888 k-points, spin-polarised): 58 s on 16 vCPUs (Intel Xeon).", "r²SCAN single point with electric field gradients on a coarser k-mesh as a check (6 atoms, 1,960 k-points, spin-polarised): 5.4 min on 4 vCPUs (Intel Xeon).", "r²SCAN single point (6 atoms, 1,024 k-points, spin-polarised): 2.2 min on 4 vCPUs (Intel Xeon).", "Together these used 46 vCPU-minutes."]}}